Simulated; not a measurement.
{"formula": "NaNpSe2", "space_group": "R-3m", "property": "band gap", "method": {"name": "HSE06, without phonons or spin–orbit coupling", "program": "dft", "known_error": "We have no test on such magnets, and in our tests on four magnetic dioxides of actinides HSE06 missed the measured gap by 0.3 eV on average."}, "notes": ["The least direct gap is taken within one spin.", "HSE06 with spin–orbit coupling isn't set up here for magnets.", "Spin–orbit coupling, which is left out, splits a partly filled f shell, and may change this gap markedly.", "Coordinates of k are in the reciprocal axes of the conventional cell.", "The remaining notes are on the crystal's structure and ground state.", "A partly filled 5f shell has several states in r²SCAN, and a calculation can end in one that is up to 0.1 eV per atom above the lowest, with another gap and another ranking of the magnetic orders.", "The ground state's moments on neptunium are the spins alone, without the orbital moments that spin–orbit coupling brings. The real moments on neptunium, and their order, may be quite different, or they may vanish.", "r²SCAN puts the filled 5f levels of neptunium too high and the empty ones too low, so the real gap may be much wider than r²SCAN's.", "The ground state's two gaps alone don't show whether spin–orbit coupling has inverted the bands.", "r²SCAN+rVV10 can choose the wrong magnetic order, or give one to a crystal that really has none."], "caution": "Some of these results are doubtful; see the notes after them.", "values": {"band_gap_eV": 1.21, "gap_type": "indirect", "valence_top_at": "Γ", "conduction_bottom_at": "zone-boundary point k = (0, 0.5, 1)", "least_direct_gap_eV": 1.56, "least_direct_gap_at": "zone-boundary point k = (0, 0.5, 1)", "band_gap_with_spin_orbit_eV": null}, "structure": {"cell": {"a": 4.235, "c": 20.599}, "sites": [["Na", "3a", 0, 0, 0], ["Np", "3b", 0, 0, 0.5], ["Se", "6c", 0, 0, 0.2464]], "relaxed_in": "r²SCAN+rVV10", "starting_structure": "a calculated one from the Alexandria database"}, "ground_state": {"method": "r²SCAN+rVV10", "program": "dft", "energy_above_hull_meV_per_atom": 0, "band_gap_eV": 0.55, "band_gap_with_spin_orbit_eV": 0.24, "magnetic_order": "ferromagnetic", "kind_of_order_is_decided_in_this_method": false}, "notes_on_the_results": {"notes": ["Both edges belong to the majority spin.", "HSE06's state is the lower of two that were found with the d or f orbitals filled differently, by 23 meV per atom.", "The remaining notes are on the crystal's structure and ground state.", "One compound that might be among its lowest competing phases, Np₂Se₃ (from the Materials Project, space group I-42d, with 40 atoms in its primitive cell), went uncalculated, so the energy above the hull may be too low.", "The magnetic order is undecided, since the lowest states are too close to rank with confidence."]}, "run_times": {"this_property": ["HSE06 single point with band energies, 2 runs (4 atoms, 64 k-points, bands at 3 k-points, spin-polarised): 36 s to 3.9 min each on 16 vCPUs.", "PBEsol+U single point, 2 runs (4 atoms, 24 k-points, spin-polarised): 4 to 49 s each on 4 vCPUs (Intel Xeon).", "PBEsol+U search for the lowest filling of the orbitals (4 atoms, 24 k-points, spin-polarised, light settings): 34 s on 4 vCPUs (Intel Xeon).", "Together these used 78 vCPU-minutes."]}}